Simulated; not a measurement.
{"formula": "YRh2Ga3", "space_group": "P6/mmm", "property": "orbital make-up of the electronic states", "method": {"name": "r²SCAN, with Löwdin's projections of the states", "program": "our DFT code", "known_error": "In our tests on 61 crystals, our DFT code and VASP agreed within 0.05 eV on a centre and 1 point on a share nine times in ten, but another choice of orbitals often changes a share by 10 to 60% of itself, and typically moves a centre by 0.1 eV, or by 0.3 for an early metal's d and 0.7 for a metal's p."}, "notes": ["Our DFT code projects the states on free atoms' orbitals, made orthogonal by Löwdin's method, and our own script averages over energy, so counts and shares are approximate.", "A shell's centre is the mean energy of the middle 80% of its filled states, over all its element's atoms, and its marks are the means around their 10% and 90% points. Its count includes its share of the bonds, so a formally empty shell has one too.", "Energies are from the Fermi level, and states are counted down to −12 eV, or −17 for Y 4d, Ga 4s and Ga 4p. A shell may have gaps between its marks, so its centre is a mean and needn't be a level. Weight in a distant band can pull a mark far out, and the centre too.", "Densities of states are of both spins, and are converged to about 5%, except beside narrow peaks and in dips. Those at the Fermi level are averaged over about 0.1 eV, so beside a steep edge they take in its tail.", "The rest of the states lies in shells that aren't named, such as most elements' outer s, or in no orbital, as between the atoms. Most metals' empty p shells aren't projected on, so their neighbours' counts and shares take in part of that weight.", "The d shell of Y is wide enough to take in part of the neighbours' states, so its weight in the filled states and at the Fermi level can be too high."], "structure": {"cell": {"a": 5.345, "c": 4.098}, "sites": [["Y", "1a", 0, 0, 0], ["Rh", "2c", "1/3", "2/3", 0], ["Ga", "3g", 0.5, 0, 0.5]], "relaxed_in": "r²SCAN", "starting_structure": "a calculated one from the Alexandria database"}, "values": {"filled_shells": {"Y 4d": {"electrons_per_atom": 1.9, "centre_eV": -2.25, "lower_mark_eV": -6.6, "upper_mark_eV": -0.2}, "Rh 4d": {"electrons_per_atom": 8.4, "centre_eV": -2.59, "lower_mark_eV": -4.4, "upper_mark_eV": -0.9}, "Ga 4s": {"electrons_per_atom": 1.0, "centre_eV": -7.24, "lower_mark_eV": -10.0, "upper_mark_eV": -3.0}, "Ga 4p": {"electrons_per_atom": 2.2, "centre_eV": -3.78, "lower_mark_eV": -8.2, "upper_mark_eV": -0.6}}, "states_at_the_fermi_level_per_eV_per_atom": 0.57, "mean_states_per_eV_per_atom_in_ranges_from_the_fermi_level": {"−1.5 to 0 eV": 0.63, "−0.3 to 0 eV": 0.56, "0 to 0.3 eV": 0.5, "0 to 1.5 eV": 0.38}, "shares_at_the_fermi_level_percent": {"Ga 4p": 39, "Rh 4d": 30, "Y 4d": 23, "Ga 4s": 2, "the rest": 6}, "states_at_the_fermi_level_per_eV_per_atom_of_its_element": {"Y 4d": 0.79, "Rh 4d": 0.51, "Ga 4s": 0.023, "Ga 4p": 0.44}}, "ground_state": {"method": "r²SCAN", "program": "our DFT code", "energy_above_hull_meV_per_atom": 62, "magnetic_order": "none"}, "notes_on_the_results": {"notes": ["Within 1.5 eV of the Fermi level the density of states, per eV and atom and averaged over about 0.1 eV, is highest (0.86) at −0.90 eV. It stays above half of that from −1.33 to +0.23 eV. Within 1.5 eV of the Fermi level it is lowest (0.23) at the upper end of that range."]}, "run_times": {"this_property": ["Our DFT code, r²SCAN single point with density of states (6 atoms, 576 k-points, 3,136-point k-mesh for the density of states): 18 s on 4 vCPUs (AMD EPYC)."]}}